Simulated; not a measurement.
{"formula": "GaTeSe2", "space_group": "P1", "property": "band gap under pressure", "method": {"name": "r²SCAN+rVV10, from cells of slightly less and more volume with the shape and atoms relaxed, at 0 K", "program": "dft", "known_error": "In our tests of r²SCAN on nine mostly stiff crystals without moments, the gap's dE/d ln V was on average 1.0 eV from the measured one and its dE/dP 7 meV per GPa, though a soft crystal's error per GPa can be many times that."}, "notes": ["The slopes leave out spin–orbit coupling, which can change them.", "The remaining notes are on the crystal's structure and ground state.", "Without spin–orbit coupling, a narrow gap in r²SCAN+rVV10 of a compound of Sb, Te, Hg or Tl can be too wide as well as too narrow."], "structure": {"cell": {"a": 3.876, "b": 6.827, "c": 9.404, "alpha": 75.29, "beta": 81.49, "gamma": 87.8}, "sites": [["Ga", "1a", 0, 0, 0], ["Ga", "1a", 0.3622, 0.5275, 0.285], ["Te", "1a", 0.7579, 0.2435, 0.6516], ["Te", "1a", 0.8035, 0.3765, 0.9397], ["Se", "1a", 0.1834, 0.9348, 0.7626], ["Se", "1a", 0.2356, 0.5434, 0.5404], ["Se", "1a", 0.4413, 0.8844, 0.164], ["Se", "1a", 0.8918, 0.3422, 0.2334]], "relaxed_in": "r²SCAN+rVV10", "starting_structure": "a calculated one from the Alexandria database"}, "values": {"gap_slope_with_pressure_meV_per_GPa": -76.8, "gap_slope_with_log_volume_eV": 1.56, "least_direct_gap_slope_with_log_volume_eV": 1.48, "hydrostatic_bulk_modulus_GPa": 20.3}, "ground_state": {"method": "r²SCAN+rVV10", "program": "dft", "energy_above_hull_meV_per_atom": 98, "band_gap_eV": 0.77, "band_gap_with_spin_orbit_eV": 0.72, "magnetic_order": "none"}, "notes_on_the_results": {"notes": ["With 2% less and more volume (steps of 0.02 in ln V), and the shape and atoms relaxed, the pressure changes by +0.44 and −0.37 GPa, which is a bulk modulus of 20.3 GPa. Each 1% of volume changes a by 0.21%, b by 0.64% and c by 0.22%, and the angles too.", "The r²SCAN+rVV10 gap changes by −30 meV when squeezed and by +32 meV when stretched, so dE/d ln V is 1.56 eV and dE/dP is −76.8 meV per GPa.", "The least direct gap changes by −31 meV when squeezed and by +28 meV when stretched, so its dE/d ln V is 1.48 eV and its dE/dP is −72.9 meV per GPa."]}, "run_times": {"this_property": ["r²SCAN+rVV10 relaxation in a fixed cell, 11 runs (8 atoms, 192 k-points): from 24 s (4 steps) to 77 s (9 steps) on 16 vCPUs (AMD EPYC), summing to 10 min.", "r²SCAN+rVV10 single point with band energies, 3 runs (8 atoms, 96 k-points, bands at 84 k-points): 15 to 17 s each on 16 vCPUs (AMD EPYC), summing to 48 s.", "Together these used 2.9 vCPU-hours."]}}